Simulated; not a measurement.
{"formula": "ZnBeSe2", "space_group": "P-4m2", "property": "electronic permittivity and Born charges", "method": {"name": "HSE06 perturbation theory, with the ions held, on the structure from r²SCAN", "program": "dft", "known_error": "In our tests of HSE06 on 19 crystals without moments, the electronic permittivity was typically 2% from the measured one, and at worst 35% too low."}, "notes": ["The indices and the reflectance, at normal incidence, hold well below the gap and above the vibrations, and the polarisability is by Clausius and Mossotti's relation. A single permittivity is a mean over directions, and the single index and the reflectance follow from the mean electronic permittivity. The principal indices are listed lowest first, and the birefringence is their spread.", "Tensors have x along a and y in the plane of a and b, and a Born tensor is that of the atom at its site's listed position, with a row for each direction of the field.", "The structure's stability wasn't tested in HSE06.", "The remaining notes are on the crystal's structure and ground state.", "The gap in r²SCAN is typically 20 to 30% too narrow, by our tests."], "values": {"electronic_permittivity": 5.81, "refractive_index": 2.41, "principal_refractive_indices": [2.405, 2.405, 2.423], "birefringence": 0.018, "reflectance_below_the_gap": 0.171, "electronic_polarisability_Å3_per_formula_unit": 11.7, "electronic_permittivity_tensor": [[5.78, 0, 0], [0, 5.78, 0], [0, 0, 5.87]], "born_charges_e": [{"site": "Zn", "mean": 1.98, "tensor": [[1.9, 0, 0], [0, 1.9, 0], [0, 0, 2.16]]}, {"site": "Be", "mean": 1.73, "tensor": [[1.83, 0, 0], [0, 1.83, 0], [0, 0, 1.54]]}, {"site": "Se", "mean": -1.86, "tensor": [[-1.99, 0, 0], [0, -1.74, 0], [0, 0, -1.85]]}]}, "structure": {"cell": {"a": 3.812, "c": 5.469}, "sites": [["Zn", "1a", 0, 0, 0], ["Be", "1c", 0.5, 0.5, 0.5], ["Se", "2g", 0, 0.5, 0.275]], "relaxed_in": "r²SCAN", "starting_structure": "a calculated one from the Open Quantum Materials Database"}, "ground_state": {"method": "r²SCAN", "program": "dft", "energy_above_hull_meV_per_atom": 27, "magnetic_order": "none"}, "run_times": {"this_property": ["HSE06 single point (4 atoms, 36 k-points): 9 s on 16 vCPUs (AMD EPYC).", "HSE06 DFPT permittivity and Born charges with their ground state (4 atoms, 36 k-points, further k-points of its own for the field's response): 33 s on 16 vCPUs (AMD EPYC).", "Together these used 11 vCPU-minutes."]}}